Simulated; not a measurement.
{"formula": "Sc7Au3N2", "space_group": "Cmmm", "property": "plasma frequency and Fermi velocity", "method": {"name": "r²SCAN", "program": "The DFT code and BoltzTraP2 26.3.1", "known_error": "In our tests on 28 metals, its plasma frequencies missed the measured ones by 13% in the median and were mostly too high, most of all in the magnets Fe and FeSn, at 1.7 and 2.6 times the measured."}, "notes": ["BoltzTraP2 interpolated the bands from 8890 irreducible k-points. The sums over the Fermi surface are at 300 K, without spin–orbit coupling. The plasma frequency is Drude's, unscreened. All electrons are taken to have one mean free path λ, which isn't calculated. Correlations that make electrons heavier are left out."], "structure": {"cell": {"a": 4.425, "b": 21.498, "c": 4.309}, "sites": [["Sc", "2a", 0, 0, 0], ["Sc", "4i", 0, 0.2047, 0], ["Sc", "4i", 0, 0.3988, 0], ["Sc", "4j", 0, 0.1027, 0.5], ["Au", "2c", 0.5, 0, 0.5], ["Au", "4j", 0, 0.3005, 0.5], ["N", "4i", 0, 0.1027, 0]], "relaxed_in": "r²SCAN", "starting_structure": "a calculated one, made by putting other elements into a structure from the Materials Project or the Crystallography Open Database and relaxing it with the learned potential PET-OMat"}, "values": {"plasma_frequency_eV": 2.35, "rms_fermi_velocity_1e5_m_per_s": 2.03, "resistivity_times_mean_free_path_1e-16_ohm_m2": 21.9, "lowest_plasma_frequency_eV": 1.52, "highest_plasma_frequency_eV": 3.0, "resistivity_times_mean_free_path_along_best_axis_1e-16_ohm_m2": 14.3, "resistivity_times_mean_free_path_along_worst_axis_1e-16_ohm_m2": 48.3}, "ground_state": {"method": "r²SCAN", "program": "dft", "energy_above_hull_meV_per_atom": 46, "magnetic_order": "none"}, "notes_on_the_results": {"notes": ["The plasma frequency is 3.00 eV along c, 2.29 along a and 1.52 along b, with a root mean square of 2.35. On their own k-mesh, these sums have 0.87 states per eV and atom at the Fermi level.", "The resistivity times λ is 14.3 × 10⁻¹⁶ Ω m² along c, 21.6 along a and 48.3 along b, with a harmonic mean of 21.9."]}, "run_times": {"this_property": ["r²SCAN single point with band energies, 31 runs (12 atoms, 270 k-points): from 14 s (bands at 192 k-points) to 25 s (bands at 592 k-points) on 16 vCPUs, summing to 11 min.", "BoltzTraP2, band interpolation and Boltzmann transport, 5 runs (12 atoms): from 3 s (8 bands, 85 irreducible k-points) to 49 s (9 bands, 3,094 irreducible k-points) on 4 vCPUs (AMD EPYC), summing to 69 s.", "BoltzTraP2, band interpolation and Boltzmann transport (12 atoms, 9 bands, 8,890 irreducible k-points): 5.0 min on 32 vCPUs (AMD EPYC).", "Together these used 5.6 vCPU-hours."]}}